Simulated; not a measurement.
{"formula": "Ag3AuTe2", "space_group": "I4_132", "property": "refractive index and optical absorption", "method": {"name": "r²SCAN by independent particles, moved to HSE06's gap, without excitons, local fields, phonons or spin–orbit coupling", "program": "dft", "known_error": "In our tests on 54 crystals with direct gaps over 1.2 eV, it missed the refractive index measured below the gap by 3% on average, while Abbe numbers were about a quarter too high, and absorption near the edge was often only half the measured."}, "notes": ["If p, d or f levels of Au and Te form a band edge, spin–orbit coupling mixes them, which can brighten a weak or forbidden transition, though not one that parity forbids.", "The onsets share the error of HSE06's gap. In our tests on 80 compounds of Cu or Ag, HSE06 missed the measured gap by 0.35 eV on average, and was usually too narrow.", "The remaining notes are on the crystal's structure and ground state.", "The ground state's band edges weren't searched for again with spin–orbit coupling, so its gap with that may be too wide. The ground state's two gaps alone don't show whether spin–orbit coupling has inverted the bands.", "r²SCAN puts Cu's and Ag's filled d levels too high, so such a compound's gap is typically 0.6 to 1.1 eV too narrow, and can close."], "caution": "Some of these results are doubtful; see the notes after them.", "values": {"refractive_index_at_long_wavelengths": 3.79, "electronic_permittivity": 14.4, "refractive_index_at_589_nm": 4.05, "abbe_number": null, "onset_of_direct_absorption_at_1_per_μm_eV": 0.76, "onset_above_band_gap_eV": 0.16, "onset_of_direct_absorption_at_10_per_μm_eV": 1.49, "direct_absorption_at_589_nm_per_μm": 23, "efficiency_of_an_ideal_solar_cell_0.5_μm_thick_by_direct_absorption_percent": 17.7}, "structure": {"cell": {"a": 10.468}, "sites": [["Ag", "24f", 0.3569, 0, 0.25], ["Au", "8a", 0.125, 0.125, 0.125], ["Te", "16e", 0.2705, 0.2705, 0.2705]], "relaxed_in": "r²SCAN", "starting_structure": "a measured one from the Crystallography Open Database"}, "ground_state": {"method": "r²SCAN", "program": "dft", "energy_above_hull_meV_per_atom": 1, "magnetic_order": "none"}, "notes_on_the_results": {"notes": ["Every transition is moved up by 0.27 eV, which makes the least direct gap 0.63 eV, as in HSE06. The band gap in HSE06 is 0.61 eV, and without phonons nothing is absorbed between the two.", "The transition across r²SCAN's least direct gap, at Γ, is forbidden or nearly so: its Kane energy 2|p|²/m is under 0.01 eV. The first transition at that point whose mean Kane energy is 1 eV or more lies 0.22 eV higher.", "Up to 8 eV, the mean ε₂, smoothed, has a peak of 22 at 3.2 eV.", "Light of 589 nm lies above the direct gap, so the index there is the real part of a complex one, which we haven't tested and which can change fast with the wavelength. The index rises by 0.1729 from 656 to 486 nm, for an Abbe number of 17.6, which doesn't count, since the crystal absorbs at or near those wavelengths.", "Sunlight (AM1.5G) offers 62.0 mA/cm² above the band gap of 0.61 eV, of which a film 500 nm thick on a mirror, with no reflection at its front, absorbs 57.5. With only the radiative loss of a perfect absorber with that gap, a film's efficiency would be 17.7%.", "Spin–orbit coupling, which is left out, narrows the least direct gap by 0.05 eV, and may move the onsets by as much.", "The remaining notes are on the crystal's structure and ground state.", "Learned potentials relaxed some other structures of this formula and put them higher, and DFT didn't calculate them, so one may still be lower."]}, "run_times": {"this_property": ["HSE06 single point with band energies (24 atoms, 3×3×3 k-mesh, bands at 2 k-points): 78 s on 32 vCPUs (AMD EPYC).", "HSE06 single point (24 atoms, 3×3×3 k-mesh): 3.5 min on 16 vCPUs (Intel Xeon).", "r²SCAN single point with independent-particle optics (24 atoms, 4×4×4 k-mesh, 106 empty bands): 6.1 min on 16 vCPUs (AMD EPYC).", "r²SCAN single point with independent-particle optics (24 atoms, 4×4×4 k-mesh, 1 k-point for the optics, 30 empty bands): 71 s on 4 vCPUs (AMD EPYC).", "Together these used 3.4 vCPU-hours."]}}